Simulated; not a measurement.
{"formula": "La8InAl7O24", "space_group": "Pm-3m", "property": "orbital make-up of the electronic states", "method": {"name": "r²SCAN, with Löwdin's projections of the states", "program": "our DFT code", "known_error": "In our tests on 61 crystals, our DFT code and VASP agreed within 0.05 eV on a centre and 1 point on a share nine times in ten, but another choice of orbitals often changes a share by 10 to 60% of itself, and typically moves a centre by 0.1 eV, or by 0.3 for an early metal's d and 0.7 for a metal's p."}, "notes": ["Our DFT code projects the states on free atoms' orbitals, made orthogonal by Löwdin's method, and our own script averages over energy, so counts and shares are approximate.", "A shell's centre is the mean energy of the middle 80% of its filled states, over all its element's atoms, and its marks are the means around their 10% and 90% points. Its count includes its share of the bonds, so a formally empty shell has one too.", "What a shell has below the lowest energy that is counted, as in the 2s bands of N, O and F, is left out, so its count can be short.", "Energies are from the valence-band top, and states are counted down to −12 eV, or −17 for In 5s. A shell may have gaps between its marks, so its centre is a mean and needn't be a level. Weight in a distant band can pull a mark far out, and the centre too.", "The shares of the highest filled and the lowest empty state are means over any states that are degenerate with them. Those within 0.3 eV can differ, since a flatter band nearby can outweigh that state.", "The rest of the states lies in shells that aren't named, such as most elements' outer s, or in no orbital, as between the atoms. Most metals' empty p shells aren't projected on, so their neighbours' counts and shares take in part of that weight.", "The d shell of La is wide enough to take in part of the neighbours' states, so its weight in the filled states can be too high.", "The f shell of La is empty in the free atom, so its count is mixed in from other states, and its weight in the filled states depends much on the projection.", "r²SCAN puts the empty f levels of La too low, so their share of the lowest empty states can be too high.", "These states are calculated without spin–orbit coupling, which would split In 5p.", "The remaining notes are on the crystal's structure and ground state.", "The gap in r²SCAN is typically 20 to 30% too narrow, by our tests."], "values": {"filled_shells": {"La 5d": {"electrons_per_atom": 1.1, "centre_eV": -2.6, "lower_mark_eV": -4.6, "upper_mark_eV": -1.0}, "La 4f": {"electrons_per_atom": 0.2, "centre_eV": -1.63, "lower_mark_eV": -4.0, "upper_mark_eV": -0.4}, "In 5s": {"electrons_per_atom": 0.4, "centre_eV": -6.18, "lower_mark_eV": -7.1, "upper_mark_eV": -3.5}, "In 5p": {"electrons_per_atom": 0.6, "centre_eV": -3.97, "lower_mark_eV": -5.5, "upper_mark_eV": -1.9}, "Al 3p": {"electrons_per_atom": 0.6, "centre_eV": -3.89, "lower_mark_eV": -5.5, "upper_mark_eV": -1.9}, "O 2p": {"electrons_per_atom": 5.0, "centre_eV": -2.19, "lower_mark_eV": -4.7, "upper_mark_eV": -0.5}}, "shares_within_0.3_eV_of_the_valence_band_top_percent": {"O 2p": 94, "La 5d": 2, "La 4f": 2, "the rest": 2}, "shares_within_0.3_eV_of_the_conduction_band_bottom_percent": {"La 5d": 83, "La 4f": 10, "O 2p": 1, "the rest": 7}, "shares_of_the_highest_filled_state_percent": {"O 2p": 94, "La 4f": 3, "La 5d": 2, "the rest": 1}, "shares_of_the_lowest_empty_state_percent": {"La 5d": 92, "the rest": 7}}, "structure": {"cell": {"a": 7.663}, "sites": [["La", "8g", 0.2528, 0.2528, 0.2528], ["In", "1a", 0, 0, 0], ["Al", "1b", 0.5, 0.5, 0.5], ["Al", "3c", 0, 0.5, 0.5], ["Al", "3d", 0.5, 0, 0], ["O", "6e", 0.2667, 0, 0], ["O", "6f", 0.2517, 0.5, 0.5], ["O", "12h", 0.2527, 0.5, 0]], "relaxed_in": "r²SCAN", "starting_structure": "a calculated one from the Materials Project"}, "ground_state": {"method": "r²SCAN", "program": "our DFT code", "energy_above_hull_meV_per_atom": 47, "magnetic_order": "none"}, "run_times": {"this_property": ["Our DFT code, r²SCAN single point with density of states (40 atoms, 4×4×4 k-mesh, 8×8×8 k-mesh for the density of states): 35 s on 16 vCPUs (AMD EPYC)."]}}